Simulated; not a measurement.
{"formula": "Li4CrPu3S8", "space_group": "R-3m", "property": "effective masses", "method": {"name": "r²SCAN without spin–orbit coupling or phonons, as the bare bands' conductivity masses, averaged over each edge's carriers at 300 K", "program": "The DFT code and BoltzTraP2 26.3.1"}, "notes": ["A carrier's mass is the harmonic mean over directions.", "The distance to the next band is the least at one k-point, among the states within 0.1 eV of the edge.", "A density-of-states mass is that of one band with both spins which would hold as many carriers.", "Spin–orbit coupling splits a degenerate valence top, and can make the holes' density-of-states mass lighter.", "The moments are held in their order, which a real crystal may have lost at 300 K. Another order, even of nearly the same energy, can halve or double a heavy mass.", "Values are capped at 50 mₑ. A heavier mass is only rough, and the interpolation's noise can make it far too light.", "The calculated cell is nearly 4 copies of a smaller one. That folds the bands, so the next band can be the same one, brought from another wavevector.", "In reality an actinide's 5f bands are much changed by spin–orbit coupling and by correlation, which are left out, so the figures for any edge that is made of them are only a rough guide.", "The remaining notes are on the crystal's structure and ground state.", "A partly filled 5f shell has several states in r²SCAN, and a calculation can end in one that is up to 0.1 eV per atom above the lowest, with another gap and another ranking of the magnetic orders.", "r²SCAN puts the filled 5f levels of plutonium too high and the empty ones too low, so the real gap may be much wider than r²SCAN's.", "The ground state's two gaps alone don't show whether spin–orbit coupling has inverted the bands.", "With spin–orbit coupling a gap in r²SCAN is usually too narrow, unless the bands are inverted, so it needn't be nearer the real one than the gap without.", "r²SCAN can choose the wrong magnetic order, or give one to a crystal that really has none."], "caution": "Some of these results are doubtful; see the notes after them.", "values": {"electron_mass_mₑ": 1.6, "electron_masses_by_direction_mₑ": {"in the ab plane": 1.5, "along c": 2.1}, "electron_density_of_states_mass_mₑ": 2.2, "effective_density_of_conduction_states_at_300_K_per_cm3": 8.2e+19, "distance_to_the_next_conduction_band_of_its_spin_eV": 0.28, "distance_to_the_conduction_bottom_of_the_other_spin_eV": 1.0, "hole_mass_mₑ": 49, "hole_masses_by_direction_mₑ": {"in the ab plane": 35, "along c": "over 50"}, "hole_density_of_states_mass_mₑ": 20, "effective_density_of_valence_states_at_300_K_per_cm3": 2.3e+21, "distance_to_the_next_valence_band_of_its_spin_eV": 0.0, "distance_to_the_valence_top_of_the_other_spin_eV": 1.58}, "structure": {"cell": {"a": 7.782, "c": 18.369}, "sites": [["Li", "3a", 0, 0, 0], ["Li", "9e", 0.5, 0, 0], ["Cr", "3b", 0, 0, 0.5], ["Pu", "9d", 0.5, 0, 0.5], ["S", "6c", 0, 0, 0.2527], ["S", "18h", 0.1539, 0.8461, 0.5805]], "relaxed_in": "r²SCAN", "starting_structure": "a calculated one from the Alexandria database"}, "ground_state": {"method": "r²SCAN", "program": "dft", "energy_above_hull_meV_per_atom": 56, "magnetic_order": "ferromagnetic", "kind_of_order_is_decided_in_this_method": false}, "notes_on_the_results": {"notes": ["Holes: 34.6 mₑ in the ab plane and 280 along c, with a harmonic mean of 48.9. Their density-of-states mass, that of one band with both spins which would hold as many carriers as all their valleys do, is 20.1 mₑ. Two bands of one spin meet at the edge, to within 5 meV. The other spin's edge lies about 1.58 eV lower.", "The gap of these bands, 0.37 eV, is well under HSE06's, 1.24, so their edges may be other states than the real ones, or have other shapes.", "The real crystal may be a metal, without these band edges.", "The remaining notes are on the crystal's structure and ground state.", "The ground state's moments on plutonium are the spins alone, without the orbital moments that spin–orbit coupling brings. The real moments on plutonium, and their order, may be quite different, or they may vanish.", "The magnetic order is undecided, since the lowest states are too close to rank with confidence.", "The gap depends on the order: in r²SCAN and on the same k-points, another state, with opposed spins and no net moment, has a gap that is 0.11 eV wider."], "on_the_method": {"known_error": "We have no test on magnets or on bands as narrow as its holes', whose masses depend strongly on the functional, and whose real carriers often hop as small polarons."}}, "run_times": {"this_property": ["r²SCAN single point with band energies, 4 runs (16 atoms, 784 k-points, spin-polarised): from 2.4 min (bands at 31 k-points) to 4.5 min (bands at 320 k-points) on 16 vCPUs (Intel Xeon), summing to 13 min.", "BoltzTraP2, band interpolation and Boltzmann transport (16 atoms, 14 bands, 130 irreducible k-points): 5 s on 4 vCPUs (AMD EPYC).", "Together these used 3.6 vCPU-hours."]}}